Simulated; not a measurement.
{"formula": "Dy2ZnS4", "space_group": "Pnma", "property": "point defect", "of": {"defect": "Li on Zn's site"}, "method": {"name": "r²SCAN supercell at one k-point, searched from several starting structures in PBEsol, corrected for its size, and set against HSE06's band edges", "program": "VASP 6.6.1, with our DFT code for the band edges and the permittivity, and pydefect 0.10.1 for the correction", "known_error": "Twenty-four acceptors' levels were 0.26 eV from measured ones on average, and mostly too deep, and localised holes were up to 0.8 eV too deep; formation energies were 0.5 eV off for Schottky and Frenkel pairs, nearly all in halides, and a like calculation of neutral oxygen vacancies was 0.8 eV off."}, "notes": ["Charges from +1 to −1 were calculated, in a supercell of 56 atoms whose images lie 10.1 Å apart. There, at one mean-value k-point, away from Γ, VASP relaxed ten defect structures with PBEsol, and then, with r²SCAN, the best at each charge that the defect held. A relaxation stops, often at its first step in the second functional, once it is predicted to gain under 4 meV more in the first or 8 meV in the second, and that gain is counted. One that runs out of steps may have up to 50 meV left. The size correction (after Kumagai and Oba) uses a static permittivity of 12.2 to 14.8 by axis.", "Aligned by the mean electrostatic potential, HSE06's valence-band top lies 0.38 eV below r²SCAN's, and its conduction-band bottom 0.19 eV above r²SCAN's, whose gap is 2.75 eV with the supercell's settings. The 4f electrons of Dy are held in the core, so any band edge, level or trapping that they would bring is left out. Unless it is said below, a deep level stays put while those edges move, so its depth changes by that edge's shift.", "The remaining notes are on the crystal's structure and ground state.", "Dy is calculated as trivalent, with its 4f electrons held in the core, so their moment and levels are left out. Its PAW file is pslibrary's, regenerated with an added f projector that was set by agreement with VASP.", "The gap in r²SCAN is usually too narrow, but the 4f levels that are left out, above all Pr's and Tb's, can really lie inside a wide gap, and make the real one narrower still."], "caution": "Some of these results are doubtful; see the notes after them.", "structure": {"cell": {"a": 13.49, "b": 7.879, "c": 6.301}, "sites": [["Dy", "4a", 0, 0, 0], ["Dy", "4c", 0.2336, 0.25, 0.4939], ["Zn", "4c", 0.4081, 0.25, 0.911], ["S", "4c", 0.069, 0.25, 0.7419], ["S", "4c", 0.4098, 0.25, 0.2731], ["S", "8d", 0.1681, 0.5154, 0.2454]], "relaxed_in": "r²SCAN", "starting_structure": "a calculated one from the Materials Project"}, "values": {"host_band_gap_eV": 3.32, "stable_charges": [0, -1], "further_charges_may_be_stable": true, "transition_levels": [{"charges": "0/-1", "above_valence_band_eV": 0.4, "below_conduction_band_eV": 2.92, "kind": "hole localised at the defect"}], "formation_energy_with_fermi_level_at_valence_band_top_eV": {"+1": 1.4, "0": 1.23, "-1": 1.63}, "formation_energy_with_fermi_level_in_mid_gap_eV": -0.03, "growth_for_these_energies": {"favours_the_defect": "most", "chemical_potentials_from_elements_at_0_K_eV": {"Li": -2.45, "Zn": -1.92}, "in_equilibrium_with": ["the phases into which the crystal would decompose, in its place", "solid ZnS from the Materials Project", "solid Dy₂S₃ (structure by analogy)", "solid Dy₆S₁₁ (structure by analogy)", "solid LiDyS₂ from the Materials Project"]}, "unpaired_electrons": {"0": 1, "-1": 0}, "capture_of_a_carrier": {"charge_before": 0, "captures": "electron", "zero_phonon_line_eV": 2.92, "relaxation_energy_eV": 0.64, "mean_phonon_energy_meV": 25, "huang_rhys_factor": 25.4, "classical_barrier_to_nonradiative_capture_eV": 2.03, "emission_peak_if_radiative_eV": 2.28, "emission_width_at_300_K_eV": 0.44}}, "ground_state": {"method": "r²SCAN", "program": "our DFT code", "energy_above_hull_meV_per_atom": 19, "magnetic_order_without_4f_moments": "none"}, "notes_on_the_results": {"notes": ["At the level (0/−1) the hole is localised on a single S (one with 3 Dy and 1 Li neighbours). Its energy is taken from the orbital that it empties, in the distorted cell with that orbital filled, since r²SCAN would spread it out, and moves with the valence-band top from r²SCAN to HSE06. It isn't known whether the defect can turn positive, since no starting structure put a second hole into the first one's distortion.", "At a charge of −1, it has 4 S at 2.34 to 2.47 Å, where Zn had 4 S at 2.28 to 2.38 Å. At a charge of 0 the defect has the localised hole. 62% of its orbital is on one S, with 7% on another S nearby. The first S's bond to Li, of 2.47 Å, lengthens by 0.32 Å, and its 3 bonds to Dy, of 2.69 to 2.73 Å, lengthen by 0.13 Å.", "At a charge of +1 it or the atoms near it can rearrange, but the best such structure that was found misses being stable by 0.17 eV where it comes nearest: it has 3 S at 2.35 to 2.44 Å, where Zn had 4 S at 2.28 to 2.38 Å (of which 1 S is now 3.21 Å away), and lies 1.4 Å off the site, and 2 S atoms have moved 0.8 to 1.0 Å off their sites, and two S have formed a bond of 2.13 Å.", "These energies put the crystal 19 meV per atom above its competing phases of other formulas, which is within the functional's error, so it is taken as level with them, which narrows the chemical potentials' range or fixes them.", "At a charge of 0 the defect can capture an electron from the conduction-band bottom, which frees 2.92 eV. The atoms then move, by 3.9 amu^½ Å in mass-weighted distance, and give 0.64 eV to phonons, so the emission peaks at 2.28 eV. Of that relaxation, 0.18 eV is the correction for the cell's size, mostly for the ions' polarisation beyond it. The motion and its forces are only those within the cell. By the forces that set off that motion, the phonons' mean energy is 25 meV, and so the Huang–Rhys factor is 25. That makes the band 0.30 eV wide at half its height in the cold, and 0.44 eV at 300 K. The two states' parabolas cross 2.0 eV up, which is the classical barrier to capture without light. Any error in HSE06's gap passes into these energies. Stiff modes rule the phonons' mean energy, so the Huang–Rhys factor is a lower bound. In our tests in GaN, this method's emission peaks were 0.15 to 0.9 eV too low.", "With the Fermi level less than 1.69 eV below the conduction-band bottom its energy is below zero, so it would form until it had pushed the Fermi level back.", "Only the nearest neighbours are listed, so longer bonds may be left out. HSE06 often makes so wide a gap too narrow, by a few tenths of an eV or, in the widest, by over 2 eV, so levels may lie further from one edge or both than is given, and one just inside the true gap may be missed. The edges' error also passes into the formation energies of charged states, and of those with a shallow or localised carrier.", "The remaining notes are on the crystal's structure and ground state.", "Learned potentials relaxed some other structures of this formula and put them higher, and DFT didn't calculate them, so one may still be lower."]}, "run_times": {"this_property": ["Our DFT code, r²SCAN single point (28 atoms, 18 k-points): 33 s on 4 vCPUs (Intel Xeon).", "Our DFT code, HSE06 single point (28 atoms, 18 k-points): 2.7 min on 32 vCPUs (Intel Xeon).", "Our DFT code, r²SCAN single point with band energies (28 atoms, 32 k-points, bands at 4 k-points): 10 s on 16 vCPUs (AMD EPYC).", "Our DFT code, r²SCAN DFPT Γ-point phonons, permittivity and Born charges with their ground state (28 atoms, 24 k-points, 192-point k-mesh for the field's response in a reduced basis): 13 min on 16 vCPUs (AMD EPYC).", "pydefect, finite-size charge corrections, 14 runs: 2 to 5 s each on 4 vCPUs, summing to 40 s.", "Its runs, timed or not, include those on the perfect crystal, and any on an element, but not those behind its hull of competing phases."]}}